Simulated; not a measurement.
{"formula": "Mg2PN3", "space_group": "Cmc2_1", "property": "point defect", "of": {"defect": "interstitial Cu"}, "method": {"name": "HSE06 supercell at one k-point, with the atoms held where r²SCAN left them after a search in PBEsol, and corrected for its size", "program": "VASP 6.6.1, with our DFT code for the band gap and the permittivities, and pydefect 0.10.1 for the correction", "known_error": "This sort of defect wasn't checked systematically, but donors' levels deeper than 0.1 eV were 0.3 eV from measured ones on average, and anion vacancies' 0.5 eV."}, "notes": ["Charges from +3 to −3 were calculated, in a supercell of 72 atoms whose images lie 9.7 Å apart. There, at one mean-value k-point, away from Γ, VASP relaxed 14 defect structures with PBEsol, and then, with r²SCAN, the best at each charge that the defect held. A relaxation stops, often at its first step in the second functional, once it is predicted to gain under 4 meV more in the first or 8 meV in the second, and that gain is counted. One that runs out of steps may have up to 50 meV left. The size correction (after Kumagai and Oba) uses a static permittivity of 7.4 to 12.8 by axis.", "VASP then ran HSE06 on six of the defect's structures and on the perfect cell, with the atoms held. Those are the states that were stable in r²SCAN or might become so, and the hybrid hasn't tested any other charge. The valence-band top is the perfect cell's highest level, moved by r²SCAN's step from its k-point to the true top, and the gap of 5.1 eV is HSE06's by our DFT code.", "Where Cu has a partly filled d or f shell, its levels are less sure, since its structures and spins are r²SCAN's, and a hybrid too can misplace such a shell.", "Each charge's spin was chosen in PBEsol, at a k-point that splits degenerate levels, so a higher one may be the true one. Only its likeliest places were calculated, so a lower one may have been missed. Only the nearest neighbours are listed, so longer bonds may be left out.", "The remaining notes are on the crystal's structure and ground state.", "The gap in r²SCAN is typically 20 to 30% too narrow, by our tests."], "caution": "Some of these results are doubtful; see the notes after them.", "values": {"host_band_gap_eV": 5.06, "stable_charges": null, "transition_levels": [{"charges": "+2/+1", "above_valence_band_eV": 0.72, "below_conduction_band_eV": 4.35}, {"charges": "+1/-1", "above_valence_band_eV": null, "below_conduction_band_eV": null}]}, "structure": {"cell": {"a": 9.723, "b": 5.653, "c": 4.708}, "sites": [["Mg", "8b", 0.1633, 0.1662, 0], ["P", "4a", 0, 0.338, 0.478], ["N", "4a", 0, 0.3901, 0.1236], ["N", "8b", 0.1405, 0.1968, 0.5498]], "relaxed_in": "r²SCAN", "starting_structure": "a calculated one from the Materials Project"}, "ground_state": {"method": "r²SCAN", "program": "our DFT code", "energy_above_hull_meV_per_atom": 0, "magnetic_order": "none"}, "notes_on_the_results": {"notes": ["As the Fermi level rises through the gap, the defect's charge seems to go from +2 to +1, then −1. (+2/+1) lies 0.72 eV above the valence-band top and 4.35 eV below the conduction-band bottom. (+1/−1) isn't settled: at a charge of 0, the study in r²SCAN, with self-interaction taken out, traps its electron, and the hybrid binds it less than that study does, and by under 0.6 eV if at all, on a structure from that study. Whatever that state's energy, the charges +1 and −1 cross 4.16 eV above the valence-band top and 0.90 eV below the conduction-band bottom, so the donor level is at least that deep. The charge of −1 may not be stable at all, since the state at a charge of 0 may lie lower.", "Counting from the valence-band top, the study from r²SCAN's energies, in the same gap, has (+2/+1) at 0.92 eV; (+1/0) at 3.75 eV; (0/−1) unsettled at 4.36 eV. That study's energy at a charge of 0 isn't plain r²SCAN's, whose self-interaction tends to spread a carrier. The trapped electron's energy is taken from its orbital, as calculated in the same structure without that carrier. Not all of that study's levels are settled.", "At a charge of +1, it has 4 N at 2.04 to 2.27 Å, 4 Mg at 2.32 to 2.47 Å and 2 P at 2.32 to 2.37 Å. At a charge of +2, with one unpaired electron and 49% of the atoms' spin on one Cu, it has 4 N at 1.99 to 2.10 Å, 2 P at 2.28 to 2.43 Å and 2 Mg at 2.34 Å. At a charge of −1, it has 3 N at 2.03 to 2.46 Å, 2 P at 2.24 Å and 4 Mg at 2.32 to 2.46 Å.", "With self-interaction taken out, the study in r²SCAN traps an electron 1.32 eV from the conduction-band bottom, at a charge of 0. Methods can differ by half an eV or more on such a carrier, even on one structure.", "These further numbers aren't settled. A state at a charge of 0 isn't counted, since a carrier is bound less than in r²SCAN with its self-interaction taken out. If it is counted, then by HSE06's own states, at +3, +2, +1, 0, −1 and −2, the metastable (+1/0) lies 0.60 eV below the conduction-band bottom.", "HSE06 often makes so wide a gap too narrow, by a few tenths of an eV or, in the widest, by over 2 eV, so levels may lie further from one edge or both than is given, and one just inside the true gap may be missed."]}, "run_times": {"this_property": ["Our DFT code, r²SCAN single point (12 atoms, 72 k-points): 4 s on 4 vCPUs (AMD EPYC).", "Our DFT code, HSE06 single point with band energies (12 atoms, 48 k-points, bands at 5 k-points): 20 s on 16 vCPUs (AMD EPYC).", "Our DFT code, r²SCAN single point with band energies (12 atoms, 126 k-points, bands at 4 k-points): 8 s on 4 vCPUs (AMD EPYC).", "Our DFT code, r²SCAN DFPT Γ-point phonons, permittivity and Born charges with their ground state (12 atoms, 72 k-points, further k-points of its own for the field's response): 19 s on 16 vCPUs (Intel Xeon).", "pydefect, finite-size charge corrections, 29 runs: 2 to 3 s each on 4 vCPUs (AMD EPYC), summing to 70 s.", "Its runs, timed or not, include those on the perfect crystal, and the semilocal search for the defect's structures."]}}